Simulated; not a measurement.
{"formula": "NaBH4", "space_group": "Pnma", "property": "refractive index and optical absorption", "method": {"name": "r²SCAN by independent particles, moved to HSE06's gap, without excitons, local fields, phonons or spin–orbit coupling", "program": "dft", "known_error": "In our tests on 54 crystals with direct gaps over 1.2 eV, it missed the refractive index measured below the gap by 3% on average, while Abbe numbers were about a quarter too high, and absorption near the edge was often only half the measured."}, "notes": ["The onsets share the error of HSE06's gap. In our tests on 19 crystals other than halides to which it gave over 6 eV, HSE06 missed the measured gap, mostly an edge of absorption, by 0.65 eV on average, and was usually too narrow.", "The remaining notes are on the crystal's structure and ground state.", "The gap in r²SCAN is typically 20 to 30% too narrow, by our tests."], "values": {"refractive_index_at_long_wavelengths": 1.57, "electronic_permittivity": 2.46, "refractive_index_at_589_nm": 1.59, "refractive_index_at_589_nm_by_polarisation": {"along a": 1.58, "along b": 1.59, "along c": 1.58}, "birefringence_at_long_wavelengths": 0.008, "birefringence_at_589_nm": 0.008, "abbe_number": 48, "onset_of_direct_absorption_at_1_per_μm_eV": 8.16, "onset_above_band_gap_eV": 0.31, "onset_of_direct_absorption_at_10_per_μm_eV": 8.4, "direct_absorption_at_589_nm_per_μm": 0, "efficiency_of_an_ideal_solar_cell_0.5_μm_thick_by_direct_absorption_percent": 0.0}, "measured": ["Measured on NaBH4 (cubic, Fm-3m): refractive index 1.542 (at 589 nm).", "Measured on NaBH4 (Fm-3m): refractive index 1.547 (at 589 nm).", "Measured on NaBH4 (Fm-3m): refractive index 1.542 (at 589 nm, 298 K)."], "structure": {"cell": {"a": 8.22, "b": 4.326, "c": 6.006}, "sites": [["Na", "4c", 0.1329, 0.25, 0.237], ["B", "4c", 0.1082, 0.25, 0.735], ["H", "4c", 0.2244, 0.25, 0.6093], ["H", "4c", 0.4818, 0.25, 0.8713], ["H", "8d", 0.1148, 0.021, 0.8528]], "relaxed_in": "r²SCAN", "starting_structure": "a calculated one from the Materials Project"}, "ground_state": {"method": "r²SCAN", "program": "dft", "energy_above_hull_meV_per_atom": 0, "magnetic_order": "none"}, "notes_on_the_results": {"notes": ["Every transition is moved up by 0.80 eV, which makes the least direct gap 7.85 eV, as in HSE06. That is also its band gap.", "The transition across r²SCAN's least direct gap, at Γ, is forbidden or nearly so: its Kane energy 2|p|²/m is under 0.01 eV. The first transition at that point whose mean Kane energy is 1 eV or more lies 0.46 eV higher.", "Direct absorption that is under 1 per μm, but can still matter in a thick piece, begins at the least direct gap of 7.85 eV.", "Some polarisation reaches 1 per μm at 8.06 eV, and at 8.23 eV all of them do, a spread of 0.17 eV. By axis, it is first reached at 8.06 eV along a, 8.17 eV along b and 8.23 eV along c.", "Up to 15 eV, the mean ε₂, smoothed by 0.1 eV, has peaks of 6.5 at 9.2 eV and 4.9 at 11.2 eV."]}, "run_times": {"this_property": ["HSE06 single point with band energies (24 atoms, 45 k-points, bands at 7 k-points): 10 s on 16 vCPUs (AMD EPYC).", "r²SCAN single point with independent-particle optics (24 atoms, 80 k-points, 40-point k-mesh for the optics, 94 bands, k·p interpolation between the k-points): 44 s on 4 vCPUs (AMD EPYC).", "r²SCAN single point with independent-particle optics (24 atoms, 80 k-points, 1 k-point for the optics, 44 empty bands): 11 s on 4 vCPUs (AMD EPYC).", "Together these used 6.3 vCPU-minutes."]}}